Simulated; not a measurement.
{"series": "Guests put into the same voids of amorphous Ta₅₀C₂₅N₂₅, in which only the guest changes", "guest": "Bi", "host": "amorphous Ta₅₀C₂₅N₂₅", "what": "One extra Bi atom, put in turn into each cell's roomiest void and the roomiest that lies 4.5 Å or more from that, and the lowest way that was found out of the place in which it comes to rest. That can be the site of a host atom, which it has pushed away. These are single hops, often uphill or with neighbours moving too, and not a path across the film.", "method": "Plane-wave PAW DFT in our DFT code, in neutral cells at the host's own lattice, with a Gaussian smearing of 0.1 eV and no vibrational terms. r²SCAN relaxed the atoms to about 0.025 eV/Å, and ran climbing-image elastic bands to 0.06, at the one k-point (¼, ¼, ¼) and without the program's default test that a top has only one unstable direction. Its energies are single points with a search for lower electronic states, on a shifted 2×2×2 mesh, with a smooth cutoff centred on 510 eV, and are extrapolated to no smearing. PBEsol and RPBE have the same structures, scaled to the host's volume in that functional, with no relaxation or search of their own, so a very low barrier can come out negative. They start from r²SCAN's state, or for a foreign guest from V to Ni afresh, with a moment on it.", "search": "The learned potential PET-MAD-S 1.6 let the guest fall, up to six times, to any lower state that it found within 2 Å or behind a barrier under 0.3 eV. It then pulled it in up to 16 directions until it rested in a well 2 Å or more away, and relaxed up to six of those paths. r²SCAN ran up to four of the lowest. From r²SCAN's start, another learned potential then made bands to up to 32 points around the guest, and r²SCAN ran up to three of the lowest. Where r²SCAN met a lower start, both searches proposed again from there, for up to six rounds in all. r²SCAN's lowest band from the last start that moves the guest 1.8 Å or more is given, with any that ends in a well preferred. In 1 of the voids a like guest's result pointed to a much lower path or site, so its path, or its whole structure with this guest in its place, was tried too, with more rounds from any lower start. ", "definitions": "The solution energy is the cell's with the guest, less the host's and that of an atom of the guest's element. Where the host relaxed to a lower state once the guest was taken out, that state is the reference (host_settled_by_eV). The barrier is the path's top over its start, and the top over the element is the sum of those two. Any settling of the glass along the path counts in its top and end. Where the guest's resting place includes the chief moves of a still lower state, which the same cell reached once a guest was taken out in another run, that one is the reference (host_settled_in_another_run_by_eV). An element's reference is its crystal, relaxed in each functional: rhombohedral Bi. A rate is (kT/h) exp(−barrier/kT), with that prefactor assumed, for a guest that is already at the start. It ignores the hop back, and so is no rate of diffusion. Neighbours lie within 0.45 Å of the sum of the two covalent radii. Charges and volumes are Bader's, and are null where the program warned of unstable basins at or beside the guest, and for Be, whose charges proved erratic. Moments are Hirshfeld's, and in a host that is otherwise no magnet a small one on the cell alone may be an artefact. atoms_near lists those within 3.6 Å of the guest, by their x, y and z from it in Å. band is at the one k-point, and gives each image's distance of the guest from its start in Å, and its energy in eV. Of the other bands, an unfinished one was usually stopped as too high, so its top is no saddle, and one to no well ends under 0.05 eV below its top. band's_warnings are the program's own codes. estimated_change_at_a_relaxed_volume_eV comes from the pressures and the bulk modulus, and isn't included in any value.", "lab_check": "This missed its check. It rests on three loose measurements of Cu's activation energy, with a mark of 25% on average. The last probably includes the energy of solution, and our mean top over the element is 58% under it. We found no value that we could use for amorphous Ta–N, Ta–Si–N, Ti–Si–N, W–N or a carbide. In 32 scored cases in metallic glasses the same barrier was on average 53% off, and too low in all. So these single hops' barriers and rates shouldn't be taken for those of long-range diffusion. No solution energy was checked.", "known_errors": "Sites differ, so in nitrides and carbides a case's mean solution energy has a standard error of about 0.24 eV (34% of its typical size), and its mean barrier one of 0.23 eV (18%). In other hosts those are 0.16 eV (26%) and 0.18 eV (16%). A missed path leaves a barrier too high, and a missed site leaves a solution energy too high and usually its barrier too low. A settling of the glass that no run exposed counts as binding, and leaves a solution energy too low. The later rounds of the search lowered the first round's top by over 0.1 eV in 161 of 791 voids. In 5% of hops the motion across the top is chiefly the host's, so the barrier of the guest's own step may differ. In 15 cases, a search twice as hard from another seed moved 90 solution energies by a mean of 0.24 eV (31% of their mean size): 22 down and 14 up by over 0.1 eV, and at worst by 2.0. It moved 88 barriers by a mean of 0.29 eV (22% of their mean size): 22 down and 24 up by over 0.1 eV, and at worst by 2.5. It moved those 15 cases' mean barriers by a mean of 0.16 eV (12% of their mean size). Going from the one k-point to the mesh moved 1309 barriers of voids and vacancies by a mean of 0.05 eV (5% of their mean size), and a 3×3×3 mesh then moved 16 voids' barriers by a mean of 0.02 eV (1% of their mean size). VASP's r²SCAN, on the same structures, differed from 23 barriers by a mean of 0.005 eV (0.5% of their mean size). The test of a top's order left 13 voids' barriers unchanged, 12 of them in metallic glasses. Three more, in trial cells of nitrides, gave no comparison, as the repeat found a lower start. No larger cell was tried.", "the_host": {"cells": "3 periodic cells with no surface, chosen from four or five for a low energy and no strong Bragg peak, though so small a cell can be partly ordered or demixed. Learned potentials quenched them from the melt (NEP89, under 1 GPa, at about 800 K/ps; PET-MAD-S 1.6 at about 400 K/ps), with springs to keep hot anions from pairing. The learned PET-MAD-S 1.6 annealed each briefly and kept whichever of 370 or more local disturbances, swaps of unlike atoms among them, lowered it, and r²SCAN relaxed it to about zero stress. Such a glass can still settle further, and a deposited film can be more porous, less pure or crystalline.", "atoms_in_a_cell": {"C": 28, "N": 28, "Ta": 56}, "in_r²SCAN_without_spin": {"density_g_cm3": 13.26, "one_cell's_rough_bulk_modulus_GPa": 240, "states_at_the_Fermi_level_per_eV_and_atom": 0.29, "mean_Bader_charges_e": {"C": -1.75, "N": -1.7, "Ta": 1.73}}}, "over_the_voids": {"solution_energy_eV": {"count": 6, "mean": {"r²SCAN": 2.95, "PBEsol": 2.25, "RPBE": 2.83}, "r²SCAN's_range": [2.09], "r²SCAN's_standard_error": 0.37, "methods'_agreement_beyond_0.05_eV": {"on_each_member's_sign": {"agree": 6, "disagree": 0}, "on_each_pair's_order": {"agree": 10, "disagree": 5}}}, "barrier_eV": {"count": 6, "mean": {"r²SCAN": 3.35, "PBEsol": 3.42, "RPBE": 3.12}, "r²SCAN's_range": [2.01, 5.3], "r²SCAN's_standard_error": 0.55, "methods'_agreement_beyond_0.05_eV": {"on_each_member's_sign": {"agree": 6, "disagree": 0}, "on_each_pair's_order": {"agree": 13, "disagree": 0, "too_close_to_tell": 2}}}, "top_over_the_element_eV": {"count": 6, "mean": {"r²SCAN": 6.3, "PBEsol": 5.67, "RPBE": 5.95}, "r²SCAN's_range": [4.84], "r²SCAN's_standard_error": 0.65, "methods'_agreement_beyond_0.05_eV": {"on_each_member's_sign": {"agree": 6, "disagree": 0}, "on_each_pair's_order": {"agree": 14, "disagree": 1}}}}, "voids": [{"cell": 1, "solution_energy_eV": {"r²SCAN": 2.4, "PBEsol": 1.37, "RPBE": 2.37}, "barrier_eV": {"r²SCAN": 5.3, "PBEsol": 5.36, "RPBE": 4.75}, "top_over_the_element_eV": {"r²SCAN": 7.7, "PBEsol": 6.74, "RPBE": 7.12}, "end_over_start_eV": {"r²SCAN": 2.73, "PBEsol": 2.93, "RPBE": 2.34}, "log10_of_the_hop's_rate_per_s": {"100 °C": {"r²SCAN": -58.7, "PBEsol": -59.5, "RPBE": -51.3, "spread": 8.2}, "400 °C": {"r²SCAN": -26.6, "PBEsol": -27.0, "RPBE": -22.4, "spread": 4.6}}, "in_r²SCAN": {"start's_distance_from_the_void_Å": 1.6, "at_the_start": {"neighbours": {"Ta": {"count": 9, "shortest_Å": 2.84, "mean_Å": 3.12}}, "charge_e": -0.71, "volume_Å³": 27.3, "moment_μB": 0.0, "atoms_near": "Ta -2.17 -0.24 1.82; Ta 1.68 -1.31 -1.90; C 0.65 0.34 -2.88; N -0.83 1.80 2.27; Ta 1.08 -2.55 1.21; Ta 0.84 0.06 2.94; Ta -0.47 2.05 -2.24; Ta 0.95 2.74 1.16; C 2.39 -0.95 1.78; N -3.18 0.73 0.15; Ta -2.04 2.53 0.53; Ta -1.66 -2.85 -0.10; N -0.87 -1.08 3.14; N 3.27 -0.20 -1.38; Ta -0.90 -1.00 -3.30; C -0.42 3.53 -0.37; C 2.91 2.02 0.54"}, "host_atoms_displaced_over_1_Å_at_the_start": {"C": 3, "N": 1, "Ta": 1}, "rise_in_the_cell's_pressure_on_insertion_GPa": 1.48, "estimated_change_at_a_relaxed_volume_eV": {"solution_energy": -0.05, "barrier": -0.29}, "at_the_top": {"neighbours": {"C": {"count": 1, "shortest_Å": 2.31, "mean_Å": 2.31}, "Ta": {"count": 6, "shortest_Å": 2.77, "mean_Å": 3.06}}, "charge_e": 0.27, "volume_Å³": 21.7, "moment_μB": 0.0, "atoms_near": "C 0.08 1.18 1.98; C 1.30 -1.88 -1.46; N -1.68 0.28 -2.16; Ta -0.69 -2.44 1.11; N -2.13 -1.90 -0.13; Ta -0.26 1.75 -2.28; Ta 2.67 -0.42 -1.08; C 1.91 1.68 -1.44; N -2.57 0.62 1.56; Ta -1.35 2.51 1.15; Ta 2.27 -0.52 2.08; N 1.28 -2.28 1.90; C 1.78 0.89 -2.70; N -0.70 3.34 -0.78; Ta -0.22 -0.01 3.58"}, "moving_most_across_the_top": "C, 2.3 Å from the guest", "at_the_end": {"neighbours": {"Ta": {"count": 8, "shortest_Å": 2.9, "mean_Å": 3.08}}, "charge_e": -0.47, "volume_Å³": 25.5, "moment_μB": 0.0}, "jump_Å": 4.04, "neighbours_left_behind": 7, "other_atoms_that_moved_over_1_Å": ["C 3.0", "Ta 2.0", "N 1.5", "Ta 1.0"], "band": [[0.0, 0.0], [0.1, 0.36], [0.2, 0.48], [0.2, 0.62], [0.2, 1.68], [0.6, 2.73], [2.2, 4.45], [3.1, 5.14], [3.4, 5.38], [3.9, 3.42], [4.0, 2.85]], "other_bands'_tops_eV": ["6.17 (unfinished)"], "moved_with_spin": false, "rise_in_the_cell's_pressure_from_start_to_top_GPa": 2.75}}, {"cell": 1, "took_the_site_of_a_host_atom": "Ta", "solution_energy_eV": {"r²SCAN": 2.63, "PBEsol": 1.43, "RPBE": 2.59}, "barrier_eV": {"r²SCAN": 2.21, "PBEsol": 2.06, "RPBE": 2.15}, "top_over_the_element_eV": {"r²SCAN": 4.85, "PBEsol": 3.49, "RPBE": 4.74}, "end_over_start_eV": {"r²SCAN": 0.71, "PBEsol": 0.67, "RPBE": 0.81}, "log10_of_the_hop's_rate_per_s": {"100 °C": {"r²SCAN": -17.0, "PBEsol": -14.9, "RPBE": -16.1, "spread": 2.1}, "400 °C": {"r²SCAN": -3.4, "PBEsol": -2.3, "RPBE": -2.9, "spread": 1.1}}, "in_r²SCAN": {"start's_distance_from_the_void_Å": 1.8, "at_the_start": {"neighbours": {"C": {"count": 1, "shortest_Å": 2.39, "mean_Å": 2.39}, "Ta": {"count": 8, "shortest_Å": 2.76, "mean_Å": 3.08}}, "charge_e": -0.14, "volume_Å³": 22.9, "moment_μB": 0.0, "atoms_near": "C -0.49 0.13 2.34; Ta 2.49 -0.37 1.14; Ta -1.51 -1.61 1.73; Ta -0.66 1.20 -2.50; Ta 1.87 2.24 -0.29; Ta 2.22 -0.31 -1.93; C 2.23 -1.91 -0.43; N -2.84 -1.06 0.16; C -0.49 -3.03 0.10; N -2.24 1.99 -1.26; Ta 0.65 1.81 2.64; N 0.25 3.10 1.07; Ta -2.04 -2.48 -1.34; C -1.92 -0.65 -2.91"}, "host_atoms_displaced_over_1_Å_at_the_start": {"C": 2, "N": 4, "Ta": 2}, "rise_in_the_cell's_pressure_on_insertion_GPa": 1.53, "estimated_change_at_a_relaxed_volume_eV": {"solution_energy": -0.05, "barrier": 0.03}, "at_the_top": {"neighbours": {"C": {"count": 1, "shortest_Å": 2.69, "mean_Å": 2.69}, "Ta": {"count": 9, "shortest_Å": 2.8, "mean_Å": 3.07}}, "charge_e": -0.28, "volume_Å³": 23.5, "moment_μB": 0.0, "atoms_near": "C 0.83 -1.07 2.32; N -1.92 1.02 -1.67; Ta 0.39 0.30 -2.76; N 1.42 2.24 0.98; Ta -0.61 -2.37 1.50; Ta 0.47 2.74 -0.80; Ta 2.73 1.15 -0.49; N -2.21 -2.09 0.14; Ta -2.49 -0.89 -1.54; Ta 2.51 -1.57 0.99; Ta 1.86 0.78 2.42; N -2.25 1.28 1.95; Ta -0.58 2.63 1.93; Ta -0.86 0.03 3.27; C 0.46 -3.49 0.03; C 1.82 2.04 -2.23"}, "moving_most_across_the_top": "Ta, 3.1 Å from the guest", "at_the_end": {"neighbours": {"C": {"count": 1, "shortest_Å": 2.67, "mean_Å": 2.67}, "N": {"count": 1, "shortest_Å": 2.47, "mean_Å": 2.47}, "Ta": {"count": 11, "shortest_Å": 2.87, "mean_Å": 3.16}}, "charge_e": -0.04, "volume_Å³": 22.7, "moment_μB": 0.0}, "jump_Å": 2.24, "neighbours_left_behind": 3, "other_atoms_that_moved_over_1_Å": ["N 1.8", "N 1.8", "N 1.7", "Ta 1.5", "Ta 1.3", "Ta 1.2", "N 1.1"], "band": [[0.0, 0.0], [0.3, 0.05], [0.3, 0.1], [0.4, 0.4], [0.5, 0.95], [1.1, 2.0], [1.4, 2.15], [1.7, 1.65], [1.7, 1.51], [1.8, 1.23], [2.2, 0.76]], "other_bands'_tops_eV": ["2.40", "3.40 (unfinished)", "4.52 (unfinished)"], "moved_with_spin": false, "rise_in_the_cell's_pressure_from_start_to_top_GPa": -0.5}}, {"cell": 2, "solution_energy_eV": {"PBEsol": 4.18, "RPBE": 4.31}, "barrier_eV": {"PBEsol": 4.34, "RPBE": 3.97}, "top_over_the_element_eV": {"PBEsol": 8.52, "RPBE": 8.29}, "end_over_start_eV": {"r²SCAN": 3.81, "PBEsol": 3.86, "RPBE": 3.58}, "log10_of_the_hop's_rate_per_s": {"100 °C": {"r²SCAN": -43.4, "PBEsol": -45.7, "RPBE": -40.8, "spread": 4.9}, "400 °C": {"r²SCAN": -18.1, "PBEsol": -19.3, "RPBE": -16.6, "spread": 2.7}}, "in_r²SCAN": {"start's_distance_from_the_void_Å": 1.6, "at_the_start": {"neighbours": {"C": {"count": 1, "shortest_Å": 2.4, "mean_Å": 2.4}, "Ta": {"count": 8, "shortest_Å": 2.73, "mean_Å": 3.09}}, "charge_e": -0.28, "volume_Å³": 24.4, "moment_μB": 0.0, "atoms_near": "C 2.18 0.54 -0.85; Ta -1.41 -1.32 -1.93; Ta 1.18 2.44 -0.40; Ta -0.36 -2.68 0.79; N -1.94 0.67 2.01; Ta -0.32 -0.45 2.93; C 1.21 1.00 2.79; Ta -1.27 1.82 -2.34; Ta -2.87 -1.02 1.15; Ta 2.82 -1.34 -1.26; C 0.63 -2.28 2.61; C -2.82 2.00 -0.78; N -0.85 -3.26 -1.14; Ta 1.72 1.33 -2.85"}, "host_atoms_displaced_over_1_Å_at_the_start": {"C": 2, "Ta": 2}, "rise_in_the_cell's_pressure_on_insertion_GPa": 5.4, "estimated_change_at_a_relaxed_volume_eV": {"solution_energy": -0.31, "barrier": -0.34}, "at_the_top": {"neighbours": {"C": {"count": 1, "shortest_Å": 2.58, "mean_Å": 2.58}, "Ta": {"count": 7, "shortest_Å": 2.61, "mean_Å": 2.9}}, "charge_e": -0.6, "volume_Å³": 23.3, "moment_μB": 0.0, "atoms_near": "C 1.39 0.96 1.95; Ta 2.10 1.51 -0.36; Ta -1.78 -1.71 -0.86; Ta -2.42 1.35 0.16; Ta 1.39 -2.36 -0.55; Ta -0.13 0.80 -2.78; C -0.24 -1.81 2.32; N -1.19 2.31 -1.55; Ta -0.29 0.26 3.00; C -2.35 0.22 2.07; N 2.92 -1.40 0.81; C -0.53 -3.38 -0.57; N -3.32 -0.38 -1.05; Ta 0.25 3.12 1.70; C 2.25 2.03 1.92; C 1.99 1.64 -2.50"}, "moving_most_across_the_top": "Ta, 2.6 Å from the guest", "at_the_end": {"neighbours": {"C": {"count": 1, "shortest_Å": 2.53, "mean_Å": 2.53}, "Ta": {"count": 9, "shortest_Å": 2.73, "mean_Å": 2.97}}, "charge_e": -0.31, "volume_Å³": 20.7, "moment_μB": 0.0}, "jump_Å": 4.02, "neighbours_left_behind": 7, "other_atoms_that_moved_over_1_Å": ["C 3.5", "C 2.4", "Ta 1.5", "Ta 1.3", "N 1.2", "Ta 1.0"], "band": [[0.0, 0.0], [0.3, 1.22], [0.7, 2.95], [1.3, 2.26], [1.8, 2.33], [1.9, 2.38], [2.3, 3.43], [3.3, 4.05], [3.3, 2.73], [3.7, 3.09], [4.0, 3.65]], "band's_warnings": ["neb_end_point"], "other_bands'_tops_eV": ["2.65 (to no well)", "4.07 (to no well)"], "moved_with_spin": false, "rise_in_the_cell's_pressure_from_start_to_top_GPa": 1.83}}, {"cell": 2, "doubts": ["Some of these results are doubtful; see the notes after them."], "solution_energy_eV": {"r²SCAN": 3.56, "PBEsol": 3.34, "RPBE": 3.28}, "barrier_eV": {"r²SCAN": 2.01, "PBEsol": 1.91, "RPBE": 1.92}, "top_over_the_element_eV": {"r²SCAN": 5.57, "PBEsol": 5.25, "RPBE": 5.2}, "end_over_start_eV": {"r²SCAN": 1.63, "PBEsol": 1.36, "RPBE": 1.52}, "log10_of_the_hop's_rate_per_s": {"100 °C": {"r²SCAN": -14.3, "PBEsol": -12.9, "RPBE": -13.0, "spread": 1.4}, "400 °C": {"r²SCAN": -1.9, "PBEsol": -1.2, "RPBE": -1.2, "spread": 0.7}}, "in_r²SCAN": {"start's_distance_from_the_void_Å": 0.3, "at_the_start": {"neighbours": {"Ta": {"count": 9, "shortest_Å": 2.65, "mean_Å": 3.02}}, "charge_e": -0.53, "volume_Å³": 22.3, "moment_μB": 0.0, "atoms_near": "Ta -2.10 -1.59 -0.30; Ta 1.46 1.72 1.40; N 2.59 -0.40 0.77; Ta -1.48 1.42 -1.88; C 0.06 2.80 -0.35; C -1.53 -0.72 -2.26; Ta 2.22 -1.20 -1.35; Ta 1.47 -1.75 1.79; N -0.50 -2.67 1.17; Ta 1.48 1.83 -1.86; C -1.36 2.80 0.16; Ta -1.99 1.49 2.00; N -2.80 -0.55 1.61; Ta 0.34 -0.67 -3.46"}, "host_atoms_displaced_over_1_Å_at_the_start": {"N": 1}, "rise_in_the_cell's_pressure_on_insertion_GPa": 5.73, "estimated_change_at_a_relaxed_volume_eV": {"solution_energy": -0.37, "barrier": -0.04}, "at_the_top": {"neighbours": {"C": {"count": 1, "shortest_Å": 2.36, "mean_Å": 2.36}, "Ta": {"count": 8, "shortest_Å": 2.83, "mean_Å": 3.09}}, "charge_e": -0.29, "volume_Å³": 25.2, "moment_μB": 0.0, "atoms_near": "C 0.31 2.00 -1.21; Ta -1.05 -0.44 2.59; Ta -0.20 -2.33 -1.65; N -1.74 -2.43 -0.24; Ta 1.81 -0.11 2.45; Ta -0.03 -2.70 1.42; C 1.78 1.91 -1.62; Ta -2.67 -0.74 -1.38; Ta 3.04 0.83 -0.03; Ta 0.31 0.65 -3.08; C 0.02 1.24 2.92; C 2.09 1.93 1.60; C -0.49 3.27 -0.95; Ta 1.36 3.23 0.16; N 1.16 -3.32 -0.22; C -3.21 1.28 -0.77; N -1.83 0.56 -3.03"}, "moving_most_across_the_top": "C, 3.5 Å from the guest", "at_the_end": {"neighbours": {"C": {"count": 1, "shortest_Å": 2.37, "mean_Å": 2.37}, "Ta": {"count": 9, "shortest_Å": 2.81, "mean_Å": 3.19}}, "charge_e": -0.25, "volume_Å³": 25.3, "moment_μB": 0.0}, "jump_Å": 2.51, "neighbours_left_behind": 4, "other_atoms_that_moved_over_1_Å": ["Ta 2.4", "C 2.1", "N 1.4"], "band": [[0.0, 0.0], [0.6, 0.45], [1.0, 0.36], [1.3, 0.21], [1.4, 0.48], [1.7, 1.32], [1.9, 1.57], [2.2, 1.8], [2.2, 2.13], [2.3, 1.97], [2.5, 1.68]], "other_bands'_tops_eV": ["4.66 (unfinished)"], "moved_with_spin": false, "rise_in_the_cell's_pressure_from_start_to_top_GPa": 0.22}, "notes_on_the_results": {"doubts": ["The motion across the top is chiefly that of other atoms, so the barrier of the hopping atom's own step may differ."]}}, {"cell": 3, "took_the_site_of_a_host_atom": "Ta", "doubts": ["Some of these results are doubtful; see the notes after them."], "solution_energy_eV": {"r²SCAN": 2.49, "PBEsol": 1.55, "RPBE": 2.29}, "barrier_eV": {"r²SCAN": 2.35, "PBEsol": 2.49, "RPBE": 2.18}, "top_over_the_element_eV": {"r²SCAN": 4.84, "PBEsol": 4.04, "RPBE": 4.47}, "end_over_start_eV": {"r²SCAN": 1.47, "PBEsol": 1.59, "RPBE": 1.37}, "log10_of_the_hop's_rate_per_s": {"100 °C": {"r²SCAN": -18.8, "PBEsol": -20.7, "RPBE": -16.5, "spread": 4.2}, "400 °C": {"r²SCAN": -4.4, "PBEsol": -5.5, "RPBE": -3.1, "spread": 2.4}}, "host_settled_in_another_run_by_eV": {"r²SCAN": 0.38}, "in_r²SCAN": {"start's_distance_from_the_void_Å": 2.1, "at_the_start": {"neighbours": {"C": {"count": 1, "shortest_Å": 2.51, "mean_Å": 2.51}, "Ta": {"count": 8, "shortest_Å": 2.96, "mean_Å": 3.13}}, "charge_e": -0.04, "volume_Å³": 25.3, "moment_μB": 0.0, "atoms_near": "C -1.68 0.05 1.87; N 2.76 0.08 1.04; Ta -1.34 -2.39 1.12; Ta -2.90 -0.50 -0.41; Ta 0.06 1.25 2.70; Ta 1.63 -1.43 2.11; N 1.29 -1.97 -1.92; N 2.45 0.44 -1.74; Ta 2.78 -1.35 -0.61; N -1.15 2.95 -0.14; Ta -1.89 2.02 -1.82; Ta 1.06 -0.35 -3.12; Ta -2.46 1.98 1.12; C -2.40 0.06 -2.42; C 1.40 2.68 1.89"}, "host_atoms_displaced_over_1_Å_at_the_start": {"C": 2, "N": 4, "Ta": 1}, "rise_in_the_cell's_pressure_on_insertion_GPa": 3.68, "estimated_change_at_a_relaxed_volume_eV": {"solution_energy": -0.22, "barrier": -0.17}, "at_the_top": {"neighbours": {"C": {"count": 1, "shortest_Å": 2.51, "mean_Å": 2.51}, "N": {"count": 1, "shortest_Å": 2.38, "mean_Å": 2.38}, "Ta": {"count": 9, "shortest_Å": 2.69, "mean_Å": 3.1}}, "charge_e": 0.08, "volume_Å³": 22.4, "moment_μB": 0.0, "atoms_near": "N 1.89 -1.31 -0.60; C -2.05 1.04 -1.03; Ta 1.73 0.34 -2.03; Ta -2.51 0.27 1.05; C -0.65 -2.73 0.61; Ta 0.69 1.56 2.39; Ta -0.69 -1.53 2.46; Ta -1.27 2.86 -0.30; Ta -0.84 1.18 -2.86; C 0.68 2.48 -1.98; C -1.12 0.75 3.02; N 3.09 1.15 -0.47; Ta 1.48 -2.92 0.72; Ta -2.73 -0.78 -1.82; Ta 3.31 -0.63 0.70; N -0.21 3.11 1.46; N 2.64 0.83 2.27"}, "moving_most_across_the_top": "C, 4.3 Å from the guest", "at_the_end": {"neighbours": {"C": {"count": 1, "shortest_Å": 2.33, "mean_Å": 2.33}, "Ta": {"count": 8, "shortest_Å": 2.74, "mean_Å": 3.07}}, "charge_e": -0.02, "volume_Å³": 22.6, "moment_μB": 0.0}, "jump_Å": 4.41, "neighbours_left_behind": 8, "other_atoms_that_moved_over_1_Å": ["C 2.0", "C 2.0", "Ta 1.8", "N 1.5", "C 1.4", "Ta 1.1"], "band": [[0.0, 0.0], [0.0, 0.52], [0.1, 1.06], [0.7, 1.76], [1.5, 1.73], [1.6, 1.68], [1.7, 2.25], [2.2, 0.93], [2.8, 0.45], [4.1, 1.08], [4.4, 1.45]], "band's_warnings": ["neb_end_point"], "other_bands'_tops_eV": ["3.99"], "proposed_paths_that_gave_no_band": 1, "moved_with_spin": false, "rise_in_the_cell's_pressure_from_start_to_top_GPa": 1.19}, "notes_on_the_results": {"doubts": ["The motion across the top is chiefly that of other atoms, so the barrier of the hopping atom's own step may differ."]}}, {"cell": 3, "solution_energy_eV": {"r²SCAN": 2.09, "PBEsol": 1.63, "RPBE": 2.15}, "barrier_eV": {"r²SCAN": 4.04, "PBEsol": 4.36, "RPBE": 3.77}, "top_over_the_element_eV": {"r²SCAN": 6.13, "PBEsol": 5.99, "RPBE": 5.91}, "end_over_start_eV": {"r²SCAN": 3.71, "PBEsol": 4.17, "RPBE": 3.49}, "log10_of_the_hop's_rate_per_s": {"100 °C": {"r²SCAN": -41.7, "PBEsol": -46.0, "RPBE": -38.0, "spread": 8.0}, "400 °C": {"r²SCAN": -17.1, "PBEsol": -19.5, "RPBE": -15.0, "spread": 4.5}}, "in_r²SCAN": {"start's_distance_from_the_void_Å": 1.4, "at_the_start": {"neighbours": {"C": {"count": 1, "shortest_Å": 2.22, "mean_Å": 2.22}, "N": {"count": 1, "shortest_Å": 2.6, "mean_Å": 2.6}, "Ta": {"count": 9, "shortest_Å": 2.83, "mean_Å": 3.16}}, "charge_e": 0.21, "volume_Å³": 22.0, "moment_μB": 0.0, "atoms_near": "C -0.42 -1.19 -1.83; N 2.43 -0.72 -0.58; Ta -0.46 -1.78 2.14; Ta 0.20 2.90 -0.25; Ta -2.48 1.62 -0.19; N 1.94 -0.90 2.24; N -0.48 0.08 3.07; C 2.37 2.05 0.04; Ta -0.55 -3.03 -0.66; Ta -0.19 0.66 -3.10; Ta -2.88 -1.06 0.85; N -1.52 2.47 1.36; N -2.09 1.11 -2.20; Ta 2.31 -2.34 0.60; Ta 3.20 0.38 1.16; Ta -2.60 -0.91 -2.05"}, "host_atoms_displaced_over_1_Å_at_the_start": {"C": 1, "N": 2, "Ta": 1}, "rise_in_the_cell's_pressure_on_insertion_GPa": 3.34, "estimated_change_at_a_relaxed_volume_eV": {"solution_energy": -0.21, "barrier": -0.37}, "at_the_top": {"neighbours": {"N": {"count": 1, "shortest_Å": 2.45, "mean_Å": 2.45}, "Ta": {"count": 9, "shortest_Å": 2.65, "mean_Å": 3.14}}, "charge_e": -0.13, "volume_Å³": 24.3, "moment_μB": 0.0, "atoms_near": "N -0.31 -1.31 2.04; Ta 0.66 1.36 -2.18; N 1.27 1.25 2.02; Ta 1.73 -0.69 2.24; Ta -1.99 0.35 -2.10; Ta -2.18 -0.53 1.89; N -1.49 2.26 -1.26; N -2.98 -0.13 -0.15; Ta 2.52 1.75 0.38; C 2.64 0.73 -1.52; N 2.24 -2.23 0.79; Ta 0.31 -3.08 1.01; C -1.27 -3.12 -0.15; Ta -0.52 3.34 0.57; Ta -2.94 1.83 0.46; Ta 3.44 -0.94 -0.34"}, "moving_most_across_the_top": "the guest", "at_the_end": {"neighbours": {"N": {"count": 2, "shortest_Å": 2.35, "mean_Å": 2.39}, "Ta": {"count": 7, "shortest_Å": 2.69, "mean_Å": 2.95}}, "charge_e": 0.09, "volume_Å³": 23.0, "moment_μB": 0.0}, "jump_Å": 2.82, "neighbours_left_behind": 9, "other_atoms_that_moved_over_1_Å": ["N 1.6", "C 1.5", "N 1.3"], "band": [[0.0, 0.0], [0.1, 0.24], [0.1, 0.37], [0.1, 0.56], [0.1, 0.6], [0.0, 0.69], [0.1, 1.0], [0.5, 1.85], [1.4, 3.45], [2.0, 4.19], [2.8, 3.8]], "other_bands'_tops_eV": ["5.36", "5.95", "4.90 (to no well)"], "moved_with_spin": false, "rise_in_the_cell's_pressure_from_start_to_top_GPa": 2.27}}], "run_times": ["a search for paths on the learned potential PET-MAD-S 1.6 (113 atoms): 5,058 s on 16 vCPUs (Intel Xeon).", "r²SCAN relaxations and elastic bands in our DFT code, for a guest in a void, 14 runs (113 atoms): 25 to 238 s each on one H100.", "searches for saddles and their ends with a learned potential, and not DFT, 7 runs (113 atoms): 10 to 54 s each on one shared H100.", "searches for lower electronic states, and single points in r²SCAN, PBEsol and RPBE, in our DFT code, 7 runs (112 to 113 atoms): 44 to 122 s each on one H100.", "a search for paths on the learned potential PET-MAD-S 1.6, 2 runs (113 atoms): 1,727 to 3,312 s each on 4 vCPUs (AMD EPYC, Intel Xeon).", "r²SCAN relaxation of an element's crystal in our DFT code (2 atoms): 18 s on 8 vCPUs (AMD EPYC).", "PBEsol relaxation of an element's crystal in our DFT code (2 atoms): 12 s on 8 vCPUs (AMD EPYC).", "RPBE relaxation of an element's crystal in our DFT code (2 atoms): 13 s on 8 vCPUs (AMD EPYC).", "searches for lower electronic states, and single points in r²SCAN, PBEsol and RPBE, in our DFT code, 2 runs (112 atoms): 37 to 47 s each on one H200."]}